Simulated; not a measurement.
{"step": "cyclo[C(CH2O)CHCHCHCH]* → cyclo[C(CHO)CHCHCHCH]* + H*", "face": "Pt(111)", "about": "Part of a network of reactions for the thermal atomic layer deposition of Pt on itself. The slab was cut from the crystal at rev-vdW-DF2's lattice (a = 3.954 Å), and is 6.8 Å thick, with its lowest 50% of atoms held. In rev-vdW-DF2's tests of this slab with Cl, CO and an adatom, a finer k-mesh than the energies' moved an energy of adsorption by up to 0.02 eV (1.5%), a wider cell (where the site was the same) by 0.03 eV (1.7%), and more held layers by 0.04 eV (2.7%), where the percentages are of those energies' mean size.", "method": "Plane-wave PAW DFT in our DFT code. rev-vdW-DF2 made the structures and vibrations, from starts that learned potentials proposed, and r²SCAN+rVV10, optB88-vdW and RPBE are single points on those structures. optB88-vdW is close kin to rev-vdW-DF2, so their agreement shows little, and RPBE has no dispersion, so it binds large fragments too weakly. A star marks what is adsorbed. Each fragment is alone in its cell on a clean face, where a film that grows is crowded and rough. Energies are electronic, with no zero-point energy unless they say so. The slab is Pt76, with its lowest 38 atoms held, in a cell of 1.29 nm² by 22.5 Å, with a dipole correction. Its k-mesh is 2×2 shifted for structures and 3×3 shifted for energies, which are extrapolated from a Gaussian smearing of 0.2 eV. Each energy had a search for lower electronic states. rev-vdW-DF2's also tested for a magnet, and the other methods have spin only where it found one. Wavenumbers are with the slab held still, so by the reduced mass the stretch of a bond to one of its atoms is too low, by up to about half where that atom is much the lighter. Reactants and products are each at their lowest found, and apart, from runs that aren't among those timed here. Atoms count as bonded within 1.22 times the sum of their covalent radii plus 0.1 Å, and hollows of different stacking aren't told apart.", "search": "The learned potential PET-MAD began 18 scans and 40 guesses with the bonds half made, and refined the lowest, which it also tried at 24 other places. Another learned potential climbed from 32 copies of the lowest tops. DFT tried 2 of the lowest paths, and a lower one may exist. Moves between sites and conformers are taken to be faster than the step. One calculator jumped between all these structures, which is the likely cause of any warning on its trajectory's energy.", "known_errors": ["Against 15 barriers of small molecules on Ru, Rh, Ir and NiAl, derived from measurements (three are those of functionals that match molecular beams, one of them RPBE), the mean absolute error was 0.41 eV (46% of the mean size) in rev-vdW-DF2, 0.50 (55%) in r²SCAN+rVV10, 0.35 (39%) in optB88-vdW and 0.16 (18%) in RPBE. On average rev-vdW-DF2 put the 7 from the gas 0.56 eV (77%) too low, the 5 splittings on the surface 0.29 eV (31%) too low and the 3 recombinations 0.28 eV (22%) too high. In rev-vdW-DF2, 29 differences between them of over 0.2 eV (0.87 on average) were 58% off, and 86% had the right sign. So rev-vdW-DF2 missed our pass mark (0.2 eV and 25%, with differences under 50% off and 85% right in sign). RPBE met it. Trends between faces are barely tested. No measured case had a halogen, a precursor or a large ligand, or was on Mo or a silicide.", "A random 162 steps were searched again on PET-MAD alone, about three times as hard and from another seed. In rev-vdW-DF2 its top was over 0.1 eV lower (about 14% of a typical barrier) in 24, and that much higher in 11. Only 10 of the lower ones were converged saddles that lead to the products, and those were at most 0.5 eV lower.", "As a test of the program alone, VASP made r²SCAN+rVV10 single points on the same structures for 1099 steps of smaller fragments without spin. Its barriers differed from our DFT code's by a mean 0.004 eV (0.6% of their mean size), and by at most 0.03."], "outcome": "The top is a saddle that was converged on DFT's forces, with a negative curvature along its mode. DFT relaxations from its two sides gave the structures before and after it. Those could stop at 0.05 eV/Å, so either may be a shelf and no true minimum.", "top_above_the_reactants_eV": {"rev-vdW-DF2": 0.35, "r²SCAN+rVV10": 0.36, "optB88-vdW": 0.4, "RPBE": 0.45, "range": "0.10 eV, 26% of their mean size (0.05 eV without RPBE)"}, "reaction_energy_eV": {"rev-vdW-DF2": -0.48, "r²SCAN+rVV10": -0.6, "optB88-vdW": -0.38, "RPBE": -0.33, "range": "0.27 eV, 60% of their mean size (0.22 eV without RPBE)", "signs": "agree"}, "rates": {"about": "By transition-state theory, at kT/h over the highest in free energy of the top and the two sides, with no tunnelling, diffusion or count of equivalent paths. Where two fragments meet, a constant is per site, and is to be multiplied by both coverages. The adsorbate's atoms vibrate harmonically on a rigid slab, with imaginary modes and those under 50 cm⁻¹ raised to that, which understates the entropy of what is loosely bound.", "°C": [200, 300, 400], "forward": {"rev-vdW-DF2_zero_point_change_to_the_top_eV": -0.18, "rev-vdW-DF2_prefactor_over_the_top_at_300_°C_per_s": "7.1e+12", "log10_rate_constant_per_s": {"rev-vdW-DF2": [11.0, 11.4, 11.7], "r²SCAN+rVV10": [10.9, 11.3, 11.6], "optB88-vdW": [10.5, 11.0, 11.3], "RPBE": [10.0, 10.5, 10.9], "range": [1.0, 0.9, 0.8], "range_without_RPBE": [0.5, 0.4, 0.4]}}, "backward": {"rev-vdW-DF2_zero_point_change_to_the_top_eV": 0.0, "rev-vdW-DF2_prefactor_over_the_top_at_300_°C_per_s": "6.5e+12", "log10_rate_constant_per_s": {"rev-vdW-DF2": [3.9, 5.5, 6.6], "r²SCAN+rVV10": [2.6, 4.4, 5.7], "optB88-vdW": [4.5, 6.0, 7.0], "RPBE": [4.5, 5.9, 7.0], "range": [1.9, 1.6, 1.3], "range_without_RPBE": [1.9, 1.6, 1.3]}}}, "in_rev-vdW-DF2": {"apart": {"cyclo[C(CH2O)CHCHCHCH]*": "O to 1 Pt; C to 1 Pt (×5)", "H*": "H to 3 Pt", "cyclo[C(CHO)CHCHCHCH]*": "O to 1 Pt; C to 1 Pt (×6)"}, "along_the_path": {"before": {"eV_against_the_top_on_the_structures_mesh": -0.13, "parting_C2–H4_Å": 1.15, "bonded": "O to 1 Pt; C to 1 Pt (×5)"}, "top": {"eV_against_the_top_on_the_structures_mesh": 0.0, "parting_C2–H4_Å": 1.52, "bonded": "O to 1 Pt; H to 1 Pt; C to 1 Pt (×5)"}, "after": {"eV_against_the_top_on_the_structures_mesh": -0.55, "parting_C2–H4_Å": 3.14, "bonded": "H to 3 Pt; C to 1 Pt (×5)"}}, "at_the_top": {"bonds_to_the_slab_Å": {"O1–Pt(s)": [2.17], "H4–Pt(s)": [1.65], "C5–Pt(s)": [2.15], "C6–Pt(s)": [2.16], "C8–Pt(s)": [2.09], "C10–Pt(s)": [2.19], "C12–Pt(s)": [2.25]}, "own_bonds_Å": {"O1–C2": 1.29, "C2–C5": 1.5, "C5–C6": 1.5, "C6–C8": 1.52, "C8–C10": 1.51, "C5–C12": 1.44, "C10–C12": 1.46}, "bader_charge_e": -0.13, "bader_charges_e": {"O1": -1.0, "C2": 0.75, "C5": -0.06, "C6": -0.04, "C8": -0.05, "C10": -0.04, "C12": -0.05}, "work_function_eV": {"clean": 5.95, "with_it": 4.88}, "d_band_centre_of_the_bonded_atoms_when_clean_eV": -2.18, "largest_move_of_a_slab_atom_Å": 0.23, "wavenumbers_cm-1": "632i 135 160 185 256 271 334 386 427 470 481 574 626 675 722 729 817 834 860 878 887 929 943 950 1006 1083 1173 1203 1237 1244 1272 1329 1351 1723 2873 2984 3020 3033 3088", "structure_Å": "O1 0.00 0.00 2.19; C2 -0.74 1.04 2.42; H3 -0.49 1.59 3.35; H4 -0.17 2.24 1.67; C5 -2.18 1.04 2.04; C6 -3.15 2.17 2.04; H7 -3.01 2.98 2.77; C8 -4.52 1.51 2.01; H9 -5.30 1.95 2.64; C10 -4.34 0.01 2.07; H11 -4.99 -0.57 2.74; C12 -2.90 -0.21 2.08; H13 -2.43 -1.15 2.38; Pt(s) 0.16 -0.57 0.10; Pt(s) -0.20 2.32 0.02; Pt(s) -2.39 0.44 -0.01; Pt(s) -2.87 3.26 0.19; Pt(s) -5.15 1.73 0.03; Pt(s) -4.79 -1.02 0.19"}}, "run_times": ["a search for a fragment's poses with the learned potential PET-MAD (89 atoms): 813 s on 16 vCPUs (Intel Xeon).", "a search for a step's saddles with the learned potential PET-MAD (89 atoms): 894 s on 16 vCPUs (Intel Xeon).", "rev-vdW-DF2 search for a saddle and its ends in our DFT code, with the learned potential PET-MAD choosing the steps (89 atoms): 968 s on 16 vCPUs (AMD EPYC).", "rev-vdW-DF2 relaxation of a slab in our DFT code (76 atoms): 85 s on 16 vCPUs (Intel Xeon).", "rev-vdW-DF2 single point on a slab in our DFT code, with a search for lower electronic states, 3 runs (76 to 89 atoms): 46 to 626 s each on 16 vCPUs (AMD EPYC, Intel Xeon).", "r²SCAN+rVV10 single point on a slab in our DFT code, with a search for lower electronic states, 2 runs (76 to 89 atoms): 208 to 258 s each on 16 vCPUs (AMD EPYC).", "optB88-vdW single point on a slab in our DFT code, with a search for lower electronic states, 2 runs (76 to 89 atoms): 71 to 284 s each on 16 vCPUs (AMD EPYC, Intel Xeon).", "RPBE single point on a slab in our DFT code, with a search for lower electronic states, 2 runs (76 to 89 atoms): 78 to 100 s each on 16 vCPUs (AMD EPYC, Intel Xeon).", "searches for saddles and their ends with a learned potential, and not DFT (89 atoms): 10 s on one shared H100.", "rev-vdW-DF2 force constants of an adsorbate by finite differences in our DFT code, 3 runs (89 atoms): 516 to 755 s each on 16 vCPUs (AMD EPYC, Intel Xeon)."]}